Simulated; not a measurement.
{"formula": "TlFeCl3", "space_group": "C2/m", "property": "orbital make-up of the electronic states", "method": {"name": "r²SCAN+U+rVV10 (U = 2.5 eV on Fe), with Löwdin's projections of the states", "program": "our DFT code", "known_error": "In our tests on eleven compounds of Cr to Ni, VASP's U, which acts on other orbitals than our DFT code's, gave the d states 1 to 9 points more of the valence edge, in one made the lowest empty state another band's, and moved the d states' centre up by up to 0.4 eV and the anion's p down by up to 0.6 in the five where those were compared, while another choice of orbitals often changes a share by 10 to 60% of itself."}, "notes": ["Our DFT code projects the states on free atoms' orbitals, made orthogonal by Löwdin's method, and our own script averages over energy, so counts and shares are approximate.", "A shell's centre is the mean energy of the middle 80% of its filled states, over all its element's atoms, and its marks are the means around their 10% and 90% points. Its count includes its share of the bonds, so a formally empty shell has one too.", "Energies are from the valence-band top, and states are counted down to −12 eV, or −17 for Tl 6s, Tl 6p and Cl 3p. A shell may have gaps between its marks, so its centre is a mean and needn't be a level. Weight in a distant band can pull a mark far out, and the centre too.", "The U lowers the filled states of the shell that it acts on and raises the empty ones, so these figures depend on its size.", "The shares of the highest filled and the lowest empty state are means over any states that are degenerate with them. Those within 0.3 eV can differ, since a flatter band nearby can outweigh that state.", "The rest of the states lies in shells that aren't named, such as most elements' outer s, or in no orbital, as between the atoms. Most metals' empty p shells aren't projected on, so their neighbours' counts and shares take in part of that weight.", "These states are calculated without spin–orbit coupling, which would split Tl 6p.", "The remaining notes are on the crystal's structure and ground state.", "In our tests on five chlorides and bromides, the gap in r²SCAN with a U was up to 1.5 eV too narrow.", "r²SCAN+U+rVV10 can choose the wrong magnetic order, or give one to a crystal that really has none."], "caution": "The crystal's structure or ground state is in some doubt; see the notes after the results.", "structure": {"cell": {"a": 12.257, "b": 9.582, "c": 4.681, "beta": 91.28}, "sites": [["Tl", "4i", 0.2108, 0, 0.2399], ["Fe", "4g", 0, 0.3216, 0], ["Cl", "4i", 0.3956, 0, 0.7609], ["Cl", "8j", 0.1274, 0.2083, 0.7443]], "relaxed_in": "r²SCAN+U+rVV10 (U = 2.5 eV on Fe)", "starting_structure": "a calculated one from the Open Quantum Materials Database"}, "values": {"filled_shells": {"Tl 6s": {"electrons_per_atom": 2.0, "centre_eV": -3.37, "lower_mark_eV": -5.2, "upper_mark_eV": -0.9}, "Tl 6p": {"electrons_per_atom": 0.7, "centre_eV": null, "lower_mark_eV": null, "upper_mark_eV": -1.7}, "Fe 3d": {"electrons_per_atom": 6.2, "centre_eV": -3.51, "lower_mark_eV": -5.3, "upper_mark_eV": -0.4}, "Cl 3p": {"electrons_per_atom": 5.5, "centre_eV": -2.55, "lower_mark_eV": -4.6, "upper_mark_eV": -1.2}}, "shares_within_0.3_eV_of_the_valence_band_top_percent": {"Fe 3d": 84, "Cl 3p": 13, "Tl 6s": 1, "Tl 6p": 1, "the rest": 1}, "shares_within_0.3_eV_of_the_conduction_band_bottom_percent": {"Fe 3d": 82, "Cl 3p": 7, "Tl 6p": 4, "the rest": 6}, "shares_of_the_highest_filled_state_percent": {"Fe 3d": 85, "Cl 3p": 14, "Tl 6s": 1, "the rest": 1}, "shares_of_the_lowest_empty_state_percent": {"Fe 3d": 82, "Cl 3p": 6, "Tl 6p": 6, "the rest": 7}}, "ground_state": {"method": "r²SCAN+U+rVV10", "program": "our DFT code", "energy_above_hull_meV_per_atom": 77, "magnetic_order": "antiferromagnetic"}, "notes_on_the_results": {"notes": ["Part of Tl 6p lies far down, among the s bands, which pull its lower mark down to −14.9 eV, and can pull its centre too, which comes out at −5.48 eV, so neither is given as a value.", "The remaining notes are on the crystal's structure and ground state.", "The crystal's relaxation moved far from the starting structure.", "The crystal's relaxation began in space group P-1 with 10 atoms in the primitive cell, and ended within 0.03 Å of the higher symmetry of space group C2/m.", "The crystal lies 77 meV per atom above another structure of this formula, one built by analogy with a form of TlMnCl₃, in space group Pnma.", "The electrons with a U may settle in several states, and this is the lowest that a search found in this cell."]}, "run_times": {"this_property": ["Our DFT code, r²SCAN+U+rVV10 single point with density of states (20 atoms, 48 k-points, 392-point k-mesh for the density of states, spin-polarised): 2.9 min on 16 vCPUs (AMD EPYC)."]}}